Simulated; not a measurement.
{"formula": "Ag3Au4Al", "space_group": "P4/mmm", "property": "Bader charges", "method": {"name": "r²SCAN, with Bader's analysis of the density", "program": "our DFT code", "known_error": "In our tests on over 100 crystals, our DFT code's and VASP's mean charges of an element differed by 0.01 e in the median, and by about 0.3 e at most, in perchlorates, where our DFT code's match a calculation with all the electrons."}, "notes": ["Sites are numbered by element in the order of the structure's list, and are given only where an element's atoms differ by 0.05 e or more.", "A Bader charge is not an oxidation state: in a salt it's usually smaller, and in an alloy it also counts how the atoms share the space.", "Our own script averages the atoms' charges, and gives any maximum of the density on a bond between two like atoms of a non-metal or metalloid to those atoms.", "Electrons between the atoms, as in an electride, count as an atom's unless the density has a maximum there.", "The values leave out spin–orbit coupling."], "structure": {"cell": {"a": 2.971, "c": 15.455}, "sites": [["Ag", "1a", 0, 0, 0], ["Ag", "2g", 0, 0, 0.2575], ["Au", "2h", 0.5, 0.5, 0.1288], ["Au", "2h", 0.5, 0.5, 0.392], ["Al", "1b", 0, 0, 0.5]], "relaxed_in": "r²SCAN", "starting_structure": "a calculated one from the Alexandria database"}, "values": {"mean_charges_e": {"Ag": 0.21, "Au": -0.66, "Al": 2.0}, "charges_of_unlike_sites_e": {"Au1": -0.23, "Au2": -1.08}, "mean_basin_volumes_Å3": {"Ag": 16.1, "Au": 20.6, "Al": 5.9}}, "ground_state": {"method": "r²SCAN", "program": "our DFT code", "energy_above_hull_meV_per_atom": 16, "magnetic_order": "none"}, "run_times": {"this_property": ["Our DFT code, r²SCAN single point with Bader charges (8 atoms, 676 k-points): 21 s on 4 vCPUs (AMD EPYC)."]}}